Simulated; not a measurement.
{"formula": "Cu2CdGeSe2S2", "space_group": "C2", "property": "core-level binding energy in X-ray photoemission", "of": {"line": "Cd 3d5/2"}, "method": {"name": "HSE06 without the valence electrons' spin–orbit coupling, with a core electron taken out of one atom in a supercell of 48 atoms, and the valence electrons relaxed (ΔSCF)", "program": "dft", "known_error": "In our tests without moments, this calculation in HSE06 put 15 measured lines of elements past Ti too low by 0.4 to 2.8 eV, so only differences between one element's crystals should be set against measurements."}, "notes": ["The hole leaves the supercell charged. The DFT code adds 0.21 eV for its periodic images, with the electrons' permittivity of 9.3 to 10.4 that it gives in r²SCAN.", "Counted from the valence band's top, an energy tells as much of that top as of the atom's charge, and a spectrum that is counted from the Fermi level would lie higher.", "The energies are the calculation's own, with no measured line to set their scale. In the supercell, the DFT code's search for a lower state of the electrons was off. Satellites, vibrations and surfaces are left out.", "The remaining notes are on the crystal's structure and ground state.", "r²SCAN puts Cu's and Ag's filled d levels too high, so such a compound's gap is typically 0.6 to 1.1 eV too narrow, and can close."], "values": {"binding_energy_from_the_valence_band_top_eV": 402.45, "counted_from": "the valence band's top"}, "structure": {"cell": {"a": 12.092, "b": 5.626, "c": 5.64, "beta": 117.02}, "sites": [["Cu", "4c", 0.2505, 0, 0.2798], ["Cd", "2a", 0, 0.4955, 0], ["Ge", "2b", 0, 0.015, 0.5], ["Se", "4c", 0.1381, 0.7775, 0.8663], ["S", "4c", 0.1313, 0.2344, 0.4021]], "relaxed_in": "r²SCAN", "starting_structure": "a calculated one from the Open Quantum Materials Database"}, "ground_state": {"method": "r²SCAN", "program": "dft", "energy_above_hull_meV_per_atom": 12, "magnetic_order": "none"}, "notes_on_the_results": {"notes": ["The same calculation in plain r²SCAN gives 405.24 eV. Part of that difference is the core's own, and alike in all of the element's crystals."]}, "run_times": {"this_property": ["HSE06 single point (8 atoms, 48 k-points): 17 s on 16 vCPUs (AMD EPYC).", "r²SCAN DFPT permittivity and Born charges with their ground state (8 atoms, 200 k-points, further k-points of its own for the field's response): 77 s on 16 vCPUs (AMD EPYC).", "pydefect, image-charge correction: 2 s on 4 vCPUs (AMD EPYC).", "HSE06 ΔSCF core-level binding energy from a ground state and a spin-polarised core-hole run (48 atoms, 8 k-points): 32 min on 32 vCPUs (AMD EPYC).", "r²SCAN single point (8 atoms, 48 k-points): 15 s on 4 vCPUs (AMD EPYC).", "r²SCAN ΔSCF core-level binding energy from a ground state and a spin-polarised core-hole run (48 atoms, 8 k-points): 98 s on 16 vCPUs (AMD EPYC).", "Together these used 18 vCPU-hours."]}}